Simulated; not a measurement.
{"formula": "K3Cr2Cl9", "space_group": "P6_3/m", "property": "magnetic ground state among collinear orders", "method": {"name": "r²SCAN+U+rVV10 (U = 1 eV on Cr)", "program": "dft", "known_error": "On oxides and halides with a U in our tests, it told rightly whether a magnet has a net moment or is an antiferromagnet in 158 of 184, missed measured ordered moments by 0.3 μB on average, and gave an order to 10 of 11 that really have none. Its competing phases and elements may have used any of our builds. Put on one zero, their energies agreed within 0.13 meV per atom in nine of ten, but about one magnetic run in fifty ended in another state."}, "notes": ["The moments are spins alone, and a site's is that within a sphere whose radius is about 0.4 of its atom's shortest bond.", "In our tests on five chlorides and bromides, the gap in r²SCAN with a U was up to 1.5 eV too narrow."], "caution": "Some of these results are doubtful; see the notes after them.", "values": {"magnetic_order": "antiferromagnetic", "kind_of_order_is_decided_in_this_method": true, "net_moment_μB_per_formula_unit": 0.0, "site_moments_μB": {"Cr": [2.67, -2.67]}, "list_of_orders": [{"order": "the ground state's order (spins opposed in all of the Cr–Cr pairs at 3.13 Å and 2/3 at 6.80 Å)", "energy_meV_per_magnetic_atom": -5.5}, {"order": "spins opposed in all of the Cr–Cr pairs at 3.13 Å and 5/9 at 6.80 Å", "energy_meV_per_magnetic_atom": -5.1}, {"order": "spins opposed in all of the Cr–Cr pairs at 3.13 Å and 1/3 at 6.80 Å", "energy_meV_per_magnetic_atom": -4.8}, {"order": "spins opposed in all of the Cr–Cr pairs at 3.13 Å and none at 6.80 Å", "energy_meV_per_magnetic_atom": -3.4}, {"order": "parallel spins", "energy_meV_per_magnetic_atom": 0}]}, "structure": {"cell": {"a": 6.799, "c": 17.3}, "sites": [["K", "2a", 0, 0, 0.25], ["K", "4f", "1/3", "2/3", 0.0657], ["Cr", "4f", "1/3", "2/3", 0.6604], ["Cl", "6h", 0.4977, 0.0157, 0.25], ["Cl", "12i", 0.1591, 0.3419, 0.5888]], "relaxed_in": "r²SCAN+U+rVV10 (U = 1 eV on Cr)", "starting_structure": "a guess, made by putting other elements into another crystal's structure, and relaxing or resizing it with learned potentials"}, "ground_state": {"method": "r²SCAN+U+rVV10", "program": "dft", "energy_above_hull_meV_per_atom": 0}, "notes_on_the_results": {"notes": ["By their coarse meshes of k-points, the list's energies can be several meV off.", "Spins are opposed in all of the Cr–Cr pairs at 3.10 Å. The spins form alternating (102) layers, 1.5 to 1.7 Å apart.", "This is the lowest state found from ten collinear starts. The list's distances and energies, per Cr, are from rougher runs with fewer k-points, on the structure relaxed from parallel spins. With the two compared states relaxed and with the full k-points, this state lies 6.7 meV per Cr below parallel spins. The list leaves out further states, from −2.4 up."]}}